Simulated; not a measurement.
{"material": "amorphous Ta₉₁Ti₉ oxide", "family": "optical oxide films and glasses", "design": {"base": "Ta", "second": "Ti", "second_percent": 9, "third": null, "third_percent": 0, "fourth": null, "fourth_percent": 0}, "nominal_atomic_percent": {"O": 71.06, "Ta": 26.34, "Ti": 2.6}, "method": "One cell of this glass, which learned potentials quenched from the melt and DFT then relaxed. One cell's values scatter about the glass's. Springs kept the hot anions from pairing. So fast a quench leaves more disorder than a real glass has, and the composition may really crystallise or unmix. VASP then calculated the cells in r²SCAN+rVV10 at one k-point, without spin. A cell counts as relaxed if no force is over 0.15 eV/Å. A learned potential proposes how the ions follow a strain or a field, and directions in which it slides are pinned. That can leave one cell's modulus a fifth too high. The moduli are Voigt's averages, an upper bound. Neighbours are counted within 1.32 times the cation's usual distance to its three nearest anions, and their means are over the cations. The mean bond length averages each kind of bond's median. The formation energy is from the elements' crystals and molecules, whose runs had their own cutoff and k-meshes, with no correction. The electrons' responses are plain r²SCAN's. The spectrum is of independent electrons on a finer mesh, with the empty bands raised by HSE06's shift. Tauc's line is fitted where α is 30,000 to 200,000 per cm, and no gap is given where it ends well below the cells' lowest transitions. The index is at 633 nm, from ε∞ in a finite field, with that spectrum's dispersion.", "check_against_measurements": {"summary": "Against measurements on dense films and bulk glasses of oxides and oxynitrides, this method's mean error, and its root-mean-square error in a change, were: density 1% low and 5% (45 cases); Young's modulus 18% low and 21% (29 cases); index 1% high and 3% (34 cases); dielectric constant κ 3% low and 37% (76 cases); Tauc gap 13% low and 23% (31 cases, and 1 with no value). Over amorphous materials of all sorts, they were 1% high and 2% for 50 bond lengths, and 1% high and 13% for 53 coordination numbers. No formation energy or thermal conductivity was compared.", "properties": {"density": {"bar": "met", "least_change_taken_as_resolved": "12%"}, "Young's modulus": {"bar": "missed, with an error in a change of 21% (23% among films), against a bar of 11% and 64% for predicting no change", "least_change_taken_as_resolved": "26%"}, "refractive index": {"bar": "missed, with an error in a change of 4.1% among films, against a bar of 3.5% and 19% for predicting no change", "least_change_taken_as_resolved": "7%"}, "dielectric constant κ": {"bar": "missed, with an error in a change of 37% (45% among films), against a bar of 15% and 90% for predicting no change", "least_change_taken_as_resolved": "57%"}, "Tauc gap": {"bar": "missed, with an error in a change of 23%, against a bar of 9% and 39% for predicting no change", "least_change_taken_as_resolved": "26%"}, "mean bond length": {"bar": "missed, with an error in a change of 2.7% among films, against a bar of 2% and 22% for predicting no change", "least_change_taken_as_resolved": "4%"}, "mean coordination number": {"bar": "missed, with an error in a change of 13% (15% among films), against a bar of 10% and 69% for predicting no change", "least_change_taken_as_resolved": "17%"}}}, "atoms_in_the_cell": {"O": 71, "Ta": 26, "Ti": 3}, "density_g_per_cm3": 7.017, "youngs_modulus_gpa": 96.703, "mean_coordination": 5.621, "mean_bond_length_angstrom": 1.953, "formation_energy_ev_per_atom": -3.05, "bulk_modulus_gpa": 74.371, "shear_modulus_gpa": 37.678, "failures": [], "structure_from_the_learned_potential": {"cubic_cell_side_angstrom": 11.342, "positions_angstrom": {"O": [[7.775, 4.664, 8.99], [1.348, 2.886, 6.689], [6.769, 7.604, 4.314], [4.018, 11.174, 10.519], [3.145, 4.884, 7.793], [3.885, 10.235, 4.282], [10.724, 5.933, 2.675], [10.929, 4.36, 11.153], [10.71, 0.842, 6.94], [2.248, 5.55, 3.329], [11.34, 9.685, 6.402], [4.137, 6.581, 1.458], [10.819, 8.787, 8.897], [7.518, 0.383, 6.61], [5.302, 9.329, 6.073], [11.033, 0.37, 9.625], [9.571, 10.704, 4.498], [6.963, 7.701, 0.039], [5.075, 1.453, 0.963], [4.409, 6.98, 6.978], [5.417, 9.185, 1.984], [1.088, 5.524, 6.081], [4.373, 4.927, 4.906], [7.064, 10.631, 0.349], [7.696, 2.965, 6.742], [6.841, 1.877, 4.546], [8.262, 5.511, 0.53], [10.772, 9.795, 0.477], [3.889, 9.539, 8.162], [1.422, 1.695, 11.339], [5.345, 0.396, 7.676], [5.855, 6.883, 9.19], [2.301, 11.12, 6.002], [5.727, 4.818, 10.933], [9.001, 5.635, 5.93], [1.816, 8.101, 10.155], [8.89, 6.853, 9.504], [0.999, 1.519, 4.322], [11.275, 3.88, 4.444], [4.558, 1.063, 5.436], [9.49, 1.152, 0.055], [4.104, 8.559, 10.918], [1.518, 10.473, 8.573], [3.407, 3.046, 0.215], [11.148, 0.879, 1.978], [4.271, 7.478, 3.905], [6.648, 5.54, 6.63], [1.353, 3.526, 9.408], [0.908, 10.052, 3.674], [0.909, 3.441, 1.865], [7.285, 1.051, 9.738], [8.121, 0.777, 2.301], [9.246, 8.202, 5.516], [8.972, 10.467, 8.388], [1.816, 10.685, 0.025], [7.197, 8.146, 7.241], [2.848, 0.509, 2.304], [1.614, 7.972, 1.625], [9.569, 3.436, 2.132], [0.422, 7.537, 4.542], [10.033, 8.614, 2.843], [5.024, 4.3, 2.405], [7.124, 2.871, 0.689], [6.27, 9.613, 9.322], [5.168, 3.252, 7.102], [9.714, 1.923, 4.488], [6.824, 10.395, 4.051], [0.243, 5.883, 8.654], [10.26, 3.684, 7.201], [10.668, 6.987, 0.26], [2.143, 5.51, 11.273]], "Ta": [[7.222, 11.086, 8.462], [1.433, 3.716, 11.25], [5.932, 9.16, 0.127], [10.967, 2.417, 6.002], [2.767, 7.228, 0.392], [5.4, 8.226, 7.912], [0.645, 5.717, 4.246], [8.089, 0.47, 4.112], [6.153, 1.805, 6.307], [10.683, 7.15, 9.66], [4.768, 5.055, 6.659], [7.718, 1.101, 0.418], [1.346, 4.513, 7.695], [10.664, 9.156, 4.72], [4.121, 10.821, 6.376], [9.903, 5.036, 1.222], [5.418, 9.046, 3.895], [7.781, 7.094, 5.791], [11.04, 2.461, 2.96], [11.289, 0.235, 0.114], [7.176, 5.926, 10.242], [10.907, 10.581, 8.042], [2.687, 9.801, 9.798], [2.121, 11.321, 4.056], [5.292, 3.453, 0.827], [3.243, 0.959, 0.515]], "Ti": [[8.447, 4.421, 7.255], [11.092, 8.339, 1.521], [4.043, 5.836, 3.222]]}}, "structure_relaxed_by_dft": {"cubic_cell_side_angstrom": 11.23, "positions_angstrom": {"O": [[7.877, 4.807, 8.894], [1.437, 3.094, 6.471], [6.792, 7.603, 4.171], [4.209, 10.693, 10.623], [3.021, 5.067, 7.776], [3.768, 10.08, 4.316], [10.508, 5.947, 2.651], [10.711, 4.106, 10.944], [10.801, 0.924, 6.891], [2.204, 5.416, 3.324], [0.092, 9.549, 6.305], [4.099, 6.38, 1.452], [10.681, 8.772, 8.748], [7.328, 0.394, 6.343], [5.355, 9.316, 5.988], [10.94, 0.214, 9.63], [9.348, 10.62, 4.645], [6.671, 7.674, 11.225], [5.172, 1.387, 0.827], [4.367, 7.024, 6.753], [5.137, 9.135, 1.935], [0.926, 5.763, 6.038], [4.27, 4.796, 4.924], [6.999, 10.479, 0.4], [7.6, 2.834, 6.954], [6.713, 2.097, 4.533], [8.145, 5.479, 0.591], [10.82, 9.411, 0.545], [3.882, 9.427, 8.048], [1.435, 1.553, 0.02], [5.266, 0.468, 7.624], [5.804, 6.734, 8.954], [2.234, 11.078, 5.997], [5.677, 4.814, 10.781], [8.879, 5.389, 5.69], [1.624, 7.956, 10.033], [8.816, 7.015, 9.667], [0.992, 1.62, 4.305], [11.137, 3.918, 4.337], [4.426, 1.091, 5.371], [9.398, 0.93, 0.154], [4.013, 8.195, 10.62], [1.589, 10.389, 8.492], [3.397, 2.907, 0.177], [11.079, 0.8, 2.019], [4.28, 7.33, 3.882], [6.589, 5.468, 6.521], [1.308, 3.423, 9.19], [0.865, 10.111, 3.658], [0.808, 3.442, 1.795], [7.244, 1.019, 9.643], [7.98, 0.886, 2.381], [9.371, 7.894, 5.44], [8.926, 10.488, 8.094], [1.922, 10.505, 0.031], [7.246, 8.024, 7.077], [2.93, 0.592, 2.32], [1.695, 7.841, 1.595], [9.391, 3.382, 2.134], [0.475, 7.634, 3.959], [9.754, 8.727, 2.8], [5.025, 4.174, 2.41], [7.125, 2.904, 0.61], [6.284, 9.528, 9.126], [5.032, 3.292, 7.194], [9.603, 1.941, 4.501], [6.647, 10.392, 3.912], [0.106, 5.875, 8.651], [10.258, 3.727, 7.17], [10.659, 6.748, 0.376], [2.071, 5.305, 11.12]], "Ta": [[7.17, 11.029, 8.296], [1.35, 3.52, 11.056], [5.681, 9.206, 0.111], [10.94, 2.477, 5.911], [2.743, 7.0, 0.361], [5.454, 8.15, 7.768], [0.612, 5.734, 4.207], [7.896, 0.57, 4.219], [5.977, 1.91, 6.264], [10.657, 7.231, 9.708], [4.675, 5.094, 6.659], [7.618, 1.072, 0.485], [1.237, 4.601, 7.632], [10.524, 9.161, 4.643], [4.055, 10.708, 6.357], [9.806, 4.94, 1.141], [5.345, 8.957, 3.849], [7.77, 6.944, 5.621], [10.867, 2.435, 2.91], [11.171, 11.205, 0.231], [7.141, 6.002, 10.181], [10.887, 10.515, 7.932], [2.67, 9.554, 9.713], [2.13, 0.082, 4.069], [5.282, 3.43, 0.765], [3.292, 0.863, 0.524]], "Ti": [[8.391, 4.357, 7.194], [11.004, 7.914, 1.904], [4.019, 5.681, 3.216]]}}, "run_times": ["melt and quench on the learned potential PET-MAD-S 1.6 (with VASP's single points, to correct its pressure), 6 runs (97 to 100 atoms): 5,176 to 9,550 s each on 4 vCPUs (AMD EPYC).", "r²SCAN+rVV10 relaxation in VASP, 6 runs (97 to 100 atoms): 669 to 3,731 s each on 16 vCPUs (AMD EPYC, Intel Xeon).", "r²SCAN response to a field in VASP, 4 runs (97 to 100 atoms): 1,489 to 2,636 s each on 16 vCPUs (AMD EPYC, Intel Xeon).", "r²SCAN+rVV10 force constants in VASP, 4 runs (97 to 100 atoms): 532 to 1,036 s each on 16 vCPUs (AMD EPYC).", "r²SCAN+rVV10 elastic constants in VASP, 6 runs (97 to 100 atoms): 1,019 to 2,087 s each on 16 vCPUs (AMD EPYC).", "HSE06 levels in VASP, 4 runs (97 to 100 atoms): 225 to 283 s each on 16 vCPUs (AMD EPYC, Intel Xeon).", "r²SCAN optical spectrum in VASP, 4 runs (97 to 100 atoms): 375 to 964 s each on 16 vCPUs (AMD EPYC, Intel Xeon)."]}